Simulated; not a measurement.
{"material": "amorphous SiO₂/largely crystalline HfO₂ with an oxide layer of 75% Dy and 25% Ge", "family": "dipole layers between amorphous silica and largely crystalline hafnia", "design": {"dopant": "Ge", "codopant": "Dy", "share": 75}, "added_cations_1e14_per_cm2": {"Dy": 5.44, "Ge": 1.81}, "method": "Learned potentials made this structure. NEP89 quenched the two films, and PET-MAD relaxed them, and then, with every mass set to 25 u, melted the middle of the stack at 5000 K, held it at 3200 K for 4.5 ps, cooled it to 1400 K in 9 ps and then to 100 K, and relaxed it. r²SCAN in our DFT code at 500 eV (PAW, Γ point, dipole correction) then relaxed it for up to 12 steps, towards 0.12 eV/Å. Atoms tagged 0 stayed where the potentials put them, and those tagged 2 moved as one body. The undoped stacks' and crystalline oxides' values were calculated beforehand in our DFT code, with the same PAW files. A threshold shift is the vacuum step of a blank, which is the same stack with a layer of HfO₂, less this stack's. The learned potential is poor for open 4f shells, so it melted Y in place of Dy, and only the DFT relaxation tells the two apart. There Dy is trivalent, with its 4f electrons held in the core, so their levels are left out of the gap.", "check_against_measurements": "This method missed its check: for six elements, differences between mean shifts were 0.32 V off, where 0.25 was allowed and predicting no change gives 0.44. That supports a large change's direction, and not its size. The other quantities are unchecked. Measured with Dy alone, in other stacks: about −0.25 V from a 1 nm cap, of which an unknown share reached the interface (Van Elshocht et al., Journal of Vacuum Science and Technology B 27, 209, 2009). No measured shift was compared for Ge.", "limits": "There is no silicon channel, gate metal or fixed charge, and the layer was put at the interface by hand. The potentials have no explicit long-range electrostatics. PET-MAD's energies favour large dipoles more than r²SCAN's do, so it probably exaggerates differences between layers. The slab's free faces can set its gap. The melt's height is fixed by an assumed volume for each oxide, which the added thickness mostly repeats.", "note": "This is one small glass. Its step scatters from glass to glass by 0.6 to 1.2 V, depending on the layer, so only the mean of many is a prediction. A state's shares are as our DFT code divides it among the atoms, and another division would give other shares.", "caution": "Some of these results are doubtful; see the notes after them.", "zero_of_the_shifts": "The blank only adds HfO₂ to HfO₂, which should shift nothing, yet its vacuum step lies 0.26 ± 0.05 V from that of the stack with no layer, for an unknown cause. So the zero of these shifts is unsure by about that much, and those from the blank were mostly more negative than the measured ones.", "threshold_shift_of_all_cells_V": {"mean": -0.312, "standard_error": 0.073, "cells": 125, "mean_from_the_stack_with_no_layer": -0.043}, "r2SCAN": {"vacuum_step_hafnia_less_silica_eV": -1.105, "slab_gap_eV": 4.285, "highest_filled_state_shares": {"O": 0.95, "Si": 0.02, "Hf": 0.01, "Ge": 0.0, "Dy": 0.02}, "lowest_empty_state_shares": {"O": 0.41, "Si": 0.0, "Hf": 0.57, "Ge": 0.0, "Dy": 0.01}, "threshold_shift_V": -0.191, "largest_force_left_eV_per_angstrom": 0.104, "dopants": {"Dy": {"effective_coordination_number": 4.87, "oxygen_bond_angstrom": 2.245, "share_of_its_oxygens_on_Si": 0.43, "share_of_its_oxygens_on_Hf": 0.38}, "Ge": {"effective_coordination_number": 3.94, "oxygen_bond_angstrom": 1.758, "share_of_its_oxygens_on_Si": 0.25, "share_of_its_oxygens_on_Hf": 0.25}}, "Si_O_Si_bridges": 43, "oxygens_on_one_Si": 10, "O_O_bonds": 0}, "structure_from_the_learned_potentials": {"cell_angstrom": [10.5, 10.5, 29.0], "elements": "O O Si O O O O Si O O O Si O O O Si O Si Si O O O O O O O Si O Si Si O O O Si O O Si O Si O Si O O O O Si O O Si O Si O O O O Si O O Si O O Si Si O O Si Si O Si Si O O O O Hf O O O O O O O O O Hf Hf O Hf Hf O O Hf O Hf O O O Hf O Hf Hf O O O O O O Hf Hf O O O Hf Hf O O Hf O Hf O O Hf O O O Hf O O O O Hf Hf O Hf O O O Hf O O O O Hf Hf Ge Dy Dy O Ge O Dy O O O O O O Dy O Dy O O O Dy O", "tags": "100010011000011001001011001001101010111110011001111100111000010011110011221211122212221211122112112121212221221112121211222212211112221121112121111111111111111111111", "positions_angstrom": [[6.519, 9.161, 10.015], [10.329, 9.98, 5.65], [3.38, 1.358, 6.353], [6.757, 5.049, 8.547], [0.692, 9.242, 10.14], [6.169, 8.656, 5.85], [4.841, 9.188, 8.032], [4.425, 7.289, 11.139], [6.498, 4.645, 14.119], [3.032, 5.545, 5.425], [8.821, 7.913, 5.726], [7.364, 7.682, 6.393], [7.902, 3.769, 6.578], [8.545, 7.486, 10.461], [3.244, 2.434, 10.788], [0.332, 0.782, 6.468], [10.494, 8.426, 7.758], [4.127, 2.093, 9.404], [10.331, 9.633, 8.848], [9.469, 2.91, 8.574], [8.63, 5.719, 12.546], [4.723, 3.605, 9.174], [4.697, 6.169, 9.936], [4.957, 0.75, 9.845], [10.488, 4.592, 6.87], [1.016, 7.548, 5.459], [9.966, 3.803, 9.82], [3.54, 8.05, 6.087], [9.413, 3.357, 7.014], [5.771, 3.993, 12.833], [10.347, 3.055, 11.196], [0.295, 0.471, 8.072], [1.607, 2.249, 12.824], [10.304, 8.426, 6.128], [6.08, 4.526, 11.297], [1.853, 0.997, 6.033], [0.992, 9.831, 11.62], [0.377, 6.258, 11.325], [2.881, 1.491, 12.118], [5.384, 8.049, 16.911], [10.48, 1.985, 12.463], [9.912, 2.078, 6.146], [6.963, 6.157, 6.09], [6.234, 2.42, 12.666], [0.955, 4.462, 9.357], [3.625, 4.202, 6.191], [1.872, 6.428, 7.59], [2.408, 0.124, 11.455], [7.84, 8.488, 9.427], [4.043, 8.709, 10.436], [5.641, 4.838, 9.756], [10.355, 0.487, 11.886], [3.558, 1.579, 7.96], [3.666, 2.724, 5.502], [4.101, 4.056, 13.109], [5.052, 9.635, 9.569], [4.037, 1.166, 13.244], [4.324, 0.111, 5.886], [2.386, 6.914, 6.107], [5.187, 4.408, 6.559], [7.48, 7.823, 7.993], [9.269, 6.193, 11.174], [4.714, 9.126, 6.431], [2.556, 3.998, 7.415], [1.113, 8.852, 12.844], [6.401, 8.633, 13.007], [5.699, 1.053, 13.306], [9.448, 2.248, 13.646], [6.7, 4.818, 6.936], [1.29, 4.928, 7.826], [8.966, 5.002, 10.053], [8.78, 9.787, 9.202], [6.283, 5.87, 23.511], [1.032, 8.624, 21.75], [2.64, 3.435, 17.941], [1.024, 5.896, 21.559], [9.157, 9.554, 15.721], [2.711, 10.02, 19.826], [7.865, 6.743, 15.366], [4.536, 8.626, 21.738], [4.535, 0.651, 21.553], [6.283, 0.62, 23.506], [0.896, 7.617, 17.823], [2.78, 5.871, 23.504], [9.785, 9.744, 22.048], [8.031, 1.907, 23.143], [4.554, 2.493, 17.938], [8.031, 7.156, 23.14], [0.984, 0.966, 19.428], [4.48, 10.144, 17.899], [2.724, 2.059, 19.586], [4.532, 1.909, 23.137], [4.531, 3.374, 21.748], [4.464, 0.983, 19.443], [6.277, 4.703, 19.94], [9.782, 8.309, 23.575], [6.052, 10.173, 12.53], [7.989, 0.962, 19.453], [6.28, 8.311, 23.562], [4.576, 6.014, 19.42], [4.532, 7.161, 23.132], [5.552, 8.336, 14.359], [6.28, 3.061, 23.572], [6.277, 2.059, 19.742], [1.028, 3.372, 21.747], [9.78, 5.867, 23.511], [8.038, 8.621, 21.75], [9.741, 8.804, 18.239], [9.778, 4.491, 22.04], [9.779, 3.059, 23.568], [8.084, 7.595, 17.992], [9.817, 4.806, 19.841], [8.119, 6.138, 19.459], [2.779, 4.492, 22.04], [9.746, 10.026, 19.899], [2.786, 8.31, 23.561], [2.52, 8.91, 17.949], [9.786, 0.618, 23.519], [9.773, 3.548, 17.979], [2.86, 4.76, 19.725], [2.78, 3.06, 23.567], [2.785, 9.743, 22.036], [8.038, 0.645, 21.562], [4.534, 5.896, 21.555], [9.837, 7.321, 19.717], [1.031, 1.907, 23.139], [2.787, 0.619, 23.504], [2.958, 3.486, 15.915], [6.203, 7.24, 19.654], [6.236, 10.056, 19.942], [6.317, 3.499, 18.285], [6.282, 4.492, 22.042], [8.029, 3.367, 21.748], [1.029, 7.158, 23.139], [9.694, 2.081, 19.502], [9.412, 3.373, 16.013], [8.03, 5.895, 21.558], [1.046, 6.169, 19.336], [5.074, 5.142, 17.652], [3.03, 7.277, 19.104], [1.028, 0.649, 21.558], [0.889, 10.135, 17.909], [6.289, 9.744, 22.037], [6.445, 8.764, 18.38], [8.862, 8.097, 14.781], [8.505, 1.332, 15.523], [9.036, 5.033, 14.468], [1.006, 2.298, 17.791], [3.052, 4.532, 14.558], [2.752, 8.891, 15.924], [4.688, 9.794, 15.7], [3.207, 6.75, 12.045], [7.978, 10.106, 17.971], [1.56, 5.032, 13.732], [8.0, 8.598, 13.297], [0.98, 4.826, 17.852], [3.624, 6.12, 15.019], [5.73, 6.329, 15.613], [8.008, 4.774, 17.977], [2.007, 4.984, 11.574], [7.813, 2.186, 17.657], [5.81, 7.515, 11.975], [6.241, 0.891, 14.848], [1.885, 7.438, 14.18], [10.286, 7.054, 14.679]]}, "structure_after_r2SCAN": {"cell_angstrom": [10.5, 10.5, 29.0], "elements": "O O Si O O O O Si O O O Si O O O Si O Si Si O O O O O O O Si O Si Si O O O Si O O Si O Si O Si O O O O Si O O Si O Si O O O O Si O O Si O O Si Si O O Si Si O Si Si O O O O Hf O O O O O O O O O Hf Hf O Hf Hf O O Hf O Hf O O O Hf O Hf Hf O O O O O O Hf Hf O O O Hf Hf O O Hf O Hf O O Hf O O O Hf O O O O Hf Hf O Hf O O O Hf O O O O Hf Hf Ge Dy Dy O Ge O Dy O O O O O O Dy O Dy O O O Dy O", "tags": "100010011000011001001011001001101010111110011001111100111000010011110011221211122212221211122112112121212221221112121211222212211112221121112121111111111111111111111", "positions_angstrom": [[6.519, 9.207, 9.993], [10.329, 9.98, 5.65], [3.38, 1.358, 6.353], [6.757, 5.049, 8.547], [0.729, 9.2, 10.091], [6.169, 8.656, 5.85], [4.841, 9.188, 8.032], [4.38, 7.348, 11.074], [6.35, 4.727, 14.042], [3.032, 5.545, 5.425], [8.821, 7.913, 5.726], [7.364, 7.682, 6.393], [7.902, 3.769, 6.578], [8.538, 7.559, 10.436], [3.172, 2.38, 10.744], [0.332, 0.782, 6.468], [10.494, 8.426, 7.758], [4.113, 2.102, 9.395], [10.331, 9.633, 8.848], [9.469, 2.91, 8.574], [8.54, 5.699, 12.367], [4.723, 3.605, 9.174], [4.625, 6.199, 9.88], [4.987, 0.792, 9.822], [10.488, 4.592, 6.87], [1.016, 7.548, 5.459], [9.947, 3.84, 9.796], [3.54, 8.05, 6.087], [9.413, 3.357, 7.014], [5.67, 4.076, 12.736], [10.256, 3.188, 11.23], [0.295, 0.471, 8.072], [1.519, 2.214, 12.789], [10.304, 8.426, 6.128], [6.055, 4.637, 11.247], [1.853, 0.997, 6.033], [0.897, 9.863, 11.556], [0.35, 6.354, 11.254], [2.8, 1.478, 12.095], [4.914, 8.22, 16.728], [10.399, 1.991, 12.378], [9.912, 2.078, 6.146], [6.963, 6.157, 6.09], [6.136, 2.512, 12.53], [0.968, 4.445, 9.35], [3.625, 4.202, 6.191], [1.872, 6.428, 7.59], [2.388, 0.044, 11.548], [7.834, 8.54, 9.396], [4.024, 8.776, 10.394], [5.602, 4.883, 9.713], [10.326, 0.601, 11.563], [3.558, 1.579, 7.96], [3.666, 2.724, 5.502], [4.0, 4.12, 12.941], [5.06, 9.681, 9.548], [3.982, 1.21, 13.228], [4.324, 0.111, 5.886], [2.386, 6.914, 6.107], [5.187, 4.408, 6.559], [7.48, 7.823, 7.993], [9.254, 6.243, 11.07], [4.714, 9.126, 6.431], [2.556, 3.998, 7.415], [0.774, 8.938, 12.814], [6.338, 8.745, 12.892], [5.656, 1.138, 13.18], [9.348, 2.054, 13.56], [6.7, 4.818, 6.936], [1.29, 4.928, 7.826], [9.01, 5.108, 9.886], [8.779, 9.827, 9.164], [5.965, 6.154, 23.153], [0.715, 8.908, 21.392], [2.341, 3.687, 17.689], [0.707, 6.18, 21.201], [9.128, 9.508, 15.644], [2.418, 10.281, 19.47], [7.662, 6.888, 15.143], [4.219, 8.91, 21.381], [4.218, 0.935, 21.196], [5.965, 0.904, 23.148], [0.616, 7.871, 17.463], [2.463, 6.155, 23.147], [9.468, 10.028, 21.69], [7.713, 2.191, 22.786], [4.266, 2.768, 17.672], [7.714, 7.44, 22.783], [0.678, 1.208, 19.087], [4.175, 10.448, 17.514], [2.419, 2.314, 19.284], [4.215, 2.193, 22.779], [4.214, 3.658, 21.39], [4.17, 1.255, 19.098], [5.978, 5.007, 19.601], [9.465, 8.593, 23.218], [5.983, 10.273, 12.38], [7.687, 1.219, 19.107], [5.963, 8.595, 23.205], [4.269, 6.327, 19.08], [4.215, 7.445, 22.774], [5.471, 8.507, 14.243], [5.963, 3.345, 23.214], [5.983, 2.336, 19.453], [0.711, 3.656, 21.39], [9.462, 6.151, 23.153], [7.721, 8.905, 21.392], [9.449, 9.06, 17.81], [9.46, 4.775, 21.683], [9.462, 3.343, 23.21], [7.73, 7.891, 17.649], [9.484, 5.075, 19.501], [7.797, 6.423, 19.099], [2.461, 4.776, 21.683], [9.407, 10.288, 19.508], [2.468, 8.594, 23.204], [2.23, 9.151, 17.613], [9.468, 0.902, 23.162], [9.476, 3.788, 17.718], [2.564, 5.034, 19.397], [2.462, 3.344, 23.21], [2.468, 10.027, 21.679], [7.72, 0.929, 21.205], [4.216, 6.18, 21.197], [9.522, 7.569, 19.311], [0.713, 2.191, 22.782], [2.469, 0.903, 23.147], [2.728, 3.574, 15.686], [5.889, 7.548, 19.33], [5.937, 10.336, 19.575], [6.016, 3.763, 17.998], [5.965, 4.776, 21.684], [7.711, 3.652, 21.39], [0.712, 7.442, 22.782], [9.394, 2.34, 19.218], [9.166, 3.466, 15.768], [7.712, 6.179, 21.201], [0.74, 6.443, 18.985], [4.755, 5.381, 17.358], [2.684, 7.547, 18.817], [0.71, 0.933, 21.201], [0.618, 10.398, 17.549], [5.971, 10.028, 21.679], [6.118, 9.051, 18.025], [8.78, 8.141, 14.601], [8.34, 1.379, 15.453], [8.741, 5.12, 14.35], [0.697, 2.558, 17.51], [2.931, 4.62, 14.362], [2.472, 9.041, 15.586], [4.357, 9.991, 15.362], [3.133, 6.859, 11.963], [7.649, 10.437, 17.517], [1.462, 5.083, 13.515], [7.94, 8.753, 13.161], [0.685, 5.082, 17.524], [3.482, 6.213, 14.811], [5.536, 6.522, 15.477], [7.692, 5.07, 17.6], [1.99, 5.084, 11.429], [7.538, 2.484, 17.41], [5.763, 7.564, 11.918], [6.188, 0.977, 14.709], [1.68, 7.474, 14.01], [10.118, 7.003, 14.526]]}, "notes_on_the_results": {"known_limit": "Where our DFT code holds a lanthanide's 4f shell in the core, it uses pslibrary's PAW files with an added f projector. That projector was set by agreement with VASP, so a repeat in VASP isn't wholly independent. "}, "run_times": ["melt and quench of 2 cells with the learned potential PET-MAD, 64 runs (165 atoms): 2,456 to 5,057 s each on 4 vCPUs (AMD EPYC, Intel Xeon).", "r²SCAN relaxation in our DFT code, 128 runs (165 atoms): 150 to 1,393 s each on 16 vCPUs (AMD EPYC, Intel Xeon).", "HSE06 single point in our DFT code, 3 runs (165 atoms): 461 to 1,679 s each on 16 vCPUs (AMD EPYC, Intel Xeon)."]}